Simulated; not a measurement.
{"formula": "Sr3Al2P4", "space_group": "Pnnm", "property": "spin–orbit splittings at the band edges", "method": {"name": "r²SCAN with spin–orbit coupling", "program": "dft", "known_error": "In our tests on 11 semiconductors with no atom heavier than tellurium, r²SCAN's split-off energies were typically 5% under the measured ones (in Carrier and Wei, arXiv:cond-mat/0403409), while its gaps are usually too narrow, and its spin splittings have had only one test against measurement (Sakano et al., arXiv:1205.3005)."}, "notes": ["The bands, and so the gap, were made self-consistent with spin–orbit coupling, with no atom moved.", "The crystal has an inversion, which with time reversal keeps every level twofold, so no band's spins are split.", "Coordinates of k are in the reciprocal axes of the conventional cell."], "caution": "The crystal's structure or ground state is in some doubt; see the notes after the results.", "values": {"r²SCAN_gap_without_the_coupling_eV": 1.1, "r²SCAN_gap_with_the_coupling_eV": 1.1, "valence_top_at": "near k = (0.25, 0, 0)", "conduction_bottom_at": "Γ", "valence_spin_splitting_meV": 0, "valence_spin_splitting_coefficient_α_eV_Å": 0, "conduction_spin_splitting_meV": 0, "conduction_spin_splitting_coefficient_α_eV_Å": 0}, "structure": {"cell": {"a": 6.997, "b": 15.766, "c": 4.081}, "sites": [["Sr", "2a", 0, 0, 0], ["Sr", "4g", 0.3006, 0.2038, 0], ["Al", "4g", 0.1176, 0.421, 0], ["P", "4g", 0.2203, 0.5649, 0], ["P", "4g", 0.2718, 0.8446, 0]], "relaxed_in": "r²SCAN+rVV10", "starting_structure": "a guess, made by putting other elements into another crystal's structure, and relaxing or resizing it with learned potentials"}, "ground_state": {"method": "r²SCAN+rVV10", "program": "dft", "energy_above_hull_meV_per_atom": 29, "magnetic_order": "none"}, "notes_on_the_results": {"notes": ["Without the coupling, neither edge is a threefold level that lies clear of the other bands, so no split-off energy is given.", "The remaining notes are on the crystal's structure and ground state.", "The crystal lies 29 meV per atom above another structure of this formula, one from the Materials Project in space group C2/c.", "At its size, the gap in r²SCAN+rVV10 is typically 20 to 40% too narrow, by our tests, and can be under half the real one."]}, "run_times": {"this_property": ["r²SCAN single point, 2 runs (18 atoms): 11 s (24 k-points) and 22 s (100 k-points) on 4 vCPUs (AMD EPYC).", "r²SCAN single point with band energies (18 atoms, 24 k-points, bands at 72 k-points): 13 s on 16 vCPUs (AMD EPYC).", "r²SCAN single point with band energies, 2 runs (18 atoms, 24 k-points): 16 s (bands at 10 k-points) and 17 s (bands at 15 k-points) on 4 vCPUs (AMD EPYC).", "r²SCAN+SOC single point with band energies (18 atoms, 24 k-points, with a search for the band edges over many further k-points): 19 s on 16 vCPUs (AMD EPYC).", "Together these used 13 vCPU-minutes."]}}